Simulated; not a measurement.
{"formula": "V3OF11", "space_group": "Pc", "property": "refractive index and optical absorption", "method": {"name": "r²SCAN+U+rVV10 by independent particles, moved to HSE06's gap, without excitons, local fields, phonons or spin–orbit coupling", "program": "dft", "known_error": "We have no test on magnets, and in our tests on 54 other crystals with direct gaps over 1.2 eV, it missed the refractive index measured below the gap by 3% on average."}, "notes": ["In a magnet one shift for all transitions is crude, and those within an ion's own shell, which colour many such crystals, are missing. Local fields would lower the index and the absorption most for light polarised perpendicular to its layers. In our tests on four layered semiconductors, that index less the one within the layers was 0.2 to 0.6 too high, so a large birefringence may be half the real one, and a small one many times too small or of the wrong sign.", "The onsets share the error of HSE06's gap. In our tests on seven magnetic oxides of Ti or V, HSE06's gap was 0.9 to 2.2 eV wider than the measured one.", "Coordinates of k are in the reciprocal axes of the conventional cell.", "The remaining notes are on the crystal's structure and ground state.", "In our tests on five chlorides and bromides, the gap in r²SCAN with a U was up to 1.5 eV too narrow. We have tested no fluoride, whose gap may be several eV too narrow.", "r²SCAN+U+rVV10 can choose the wrong magnetic order, or give one to a crystal that really has none.", "A U can give moments to a compound with one d electron that really has none, as it does the metal SrVO₃, and VO₂, whose ions really pair."], "caution": "Some of these results are doubtful; see the notes after them.", "structure": {"cell": {"a": 13.87, "b": 4.945, "c": 5.35, "beta": 98.39}, "sites": [["V", "2a", 0, 0.2336, 0], ["V", "2a", 0.3307, 0.2502, 0.5925], ["V", "2a", 0.6643, 0.25, 0.2593], ["O", "2a", 0.0308, 0.0612, 0.2543], ["F", "2a", 0.1101, 0.3669, 0.9379], ["F", "2a", 0.2131, 0.1273, 0.5716], ["F", "2a", 0.2955, 0.4397, 0.2774], ["F", "2a", 0.3654, 0.0604, 0.9069], ["F", "2a", 0.448, 0.3742, 0.6117], ["F", "2a", 0.5467, 0.1265, 0.2379], ["F", "2a", 0.6296, 0.4397, 0.944], ["F", "2a", 0.699, 0.0607, 0.5737], ["F", "2a", 0.7818, 0.372, 0.2781], ["F", "2a", 0.8819, 0.1265, 0.8973], ["F", "2a", 0.9608, 0.4548, 0.6182]], "relaxed_in": "r²SCAN+U+rVV10 (U = 1 eV on V)", "starting_structure": "a calculated one from the Materials Project"}, "values": {"refractive_index_at_long_wavelengths": 1.75, "electronic_permittivity": 3.08, "refractive_index_at_589_nm": 1.79, "refractive_index_at_589_nm_by_polarisation": {"along c": 1.74, "along b": 1.74, "perpendicular to the bc plane": 1.89}, "birefringence_at_long_wavelengths": 0.147, "birefringence_at_589_nm": 0.156, "abbe_number": 29, "onset_of_direct_absorption_at_1_per_μm_eV": 4.66, "onset_above_band_gap_eV": 0.99, "onset_of_direct_absorption_at_10_per_μm_eV": 5.44, "direct_absorption_at_589_nm_per_μm": 0, "efficiency_of_an_ideal_solar_cell_0.5_μm_thick_by_direct_absorption_percent": 0.1}, "ground_state": {"method": "r²SCAN+U+rVV10", "program": "dft", "energy_above_hull_meV_per_atom": 2, "magnetic_order": "antiferromagnetic"}, "notes_on_the_results": {"notes": ["Every transition is moved up by 1.70 eV, which makes the least direct gap 3.76 eV, as in HSE06. The band gap in HSE06 is 3.67 eV, and without phonons nothing is absorbed between the two.", "The transition across r²SCAN+U+rVV10's least direct gap, at the zone-boundary point k = (0, 0.5, 0), is forbidden or nearly so: its Kane energy 2|p|²/m is under 0.01 eV. The first transition at that point whose mean Kane energy is 1 eV or more lies 2.74 eV higher.", "Direct absorption that is under 1 per μm, but can still matter in a thick piece, begins at the least direct gap of 3.76 eV.", "Some polarisation reaches 1 per μm at 3.89 eV, but from 4.06 to 4.64 eV none does, and only at 5.38 eV do they all. The first polarisation lies along b and the last at 3° from a, 90° apart. In between, the strongest absorption falls back to 0.01 per μm, at 4.44 eV.", "Up to 11 eV, the mean ε₂, smoothed, has 5 peaks, of which the lowest in energy and the most prominent are 0.26 at 4.8 eV, 5.6 at 6.4 eV, 3.7 at 7.3 eV and 3.6 at 10.6 eV.", "A weaker band lies below the main absorption, and the onset at 1 per μm may be either's."]}, "run_times": {"this_property": ["HSE06 single point with band energies (30 atoms, 24 k-points, bands at 4 k-points, spin-polarised): 2.5 min on 16 vCPUs (AMD EPYC).", "r²SCAN+U+rVV10 single point with independent-particle optics, 2 runs (30 atoms, 112 k-points, spin-polarised): 3.2 min (1 k-point for the optics, 71 empty bands) and 2.8 h (112 empty bands) on 16 vCPUs.", "Together these used 46 vCPU-hours."]}}